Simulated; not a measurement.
{"material": "amorphous Ge₄₁S₅₉", "nominal_atomic_percent": {"Ge": 41.0, "S": 59.0}, "how_its_cells_were_made": "A learned potential (a NEP) cooled 6 melts of about 100 atoms (starting temperature 1200 K) at 0.7 K/ps, under 0.3 GPa, and another, PET-MAD, annealed them. VASP, in r²SCAN+rVV10 without spin, then relaxed each glass's atoms and volume at 0 K. The melts were cooled under a load, which was chosen to bring six trial glasses near their measured densities. So fast a quench leaves more disorder than a real glass has, and the composition may really crystallise or unmix.", "cell": "Number 6 of 6. One cell's values scatter about the glass's.", "atoms_in_the_cell": {"Ge": 41, "S": 59}, "structure": {"method": "A learned potential's quench, last relaxed in r²SCAN+rVV10 by our DFT code.", "cubic_cell_side_angstrom": 13.812, "positions_angstrom": {"Ge": [[5.57, 7.09, 6.64], [8.89, 3.94, 12.98], [1.52, 6.15, 12.56], [5.99, 3.71, 6.28], [7.09, 10.46, 13.71], [4.57, 1.49, 4.2], [3.68, 12.15, 3.38], [7.71, 6.76, 5.19], [6.3, 10.18, 2.25], [9.05, 7.34, 13.25], [1.31, 13.03, 10.0], [7.39, 0.66, 5.5], [4.35, 12.69, 11.79], [0.43, 1.51, 7.61], [9.31, 4.15, 7.52], [5.84, 2.27, 12.25], [7.78, 12.22, 10.4], [12.42, 4.5, 7.52], [11.77, 12.13, 2.01], [10.7, 0.8, 4.14], [2.93, 4.13, 13.11], [12.89, 13.56, 4.78], [11.07, 6.39, 9.76], [0.97, 4.63, 1.93], [9.9, 7.56, 6.22], [3.04, 7.22, 6.86], [2.17, 6.59, 4.62], [12.29, 12.63, 8.0], [6.41, 12.16, 5.18], [10.52, 9.78, 8.87], [2.16, 8.75, 11.84], [11.39, 3.61, 1.64], [9.25, 13.67, 0.88], [8.99, 6.14, 1.64], [3.56, 1.01, 0.52], [1.99, 10.35, 5.43], [7.35, 9.96, 8.22], [11.25, 10.41, 13.22], [0.75, 6.55, 9.47], [3.61, 8.69, 3.13], [13.32, 10.86, 11.63]], "S": [[8.03, 2.25, 11.8], [0.24, 5.01, 10.99], [0.41, 8.54, 10.27], [5.71, 1.57, 0.53], [11.93, 11.88, 5.93], [9.86, 12.65, 3.19], [4.92, 4.28, 12.02], [13.43, 2.78, 1.91], [8.5, 9.82, 10.17], [5.93, 11.07, 11.72], [9.53, 1.13, 5.99], [5.96, 12.47, 2.76], [0.64, 3.69, 7.35], [4.31, 13.38, 5.46], [4.18, 9.65, 1.27], [7.74, 7.42, 2.96], [8.74, 5.73, 11.67], [7.07, 8.31, 13.02], [0.86, 10.02, 13.29], [2.01, 9.1, 7.34], [5.11, 0.73, 10.77], [11.04, 3.42, 13.25], [12.93, 6.68, 7.85], [11.58, 9.99, 1.64], [6.67, 1.79, 3.62], [5.73, 8.51, 8.41], [2.75, 5.94, 8.68], [5.76, 5.16, 7.89], [6.52, 1.8, 7.27], [2.22, 1.98, 12.88], [13.8, 13.23, 11.71], [3.11, 11.71, 10.24], [1.39, 8.58, 3.69], [11.03, 4.38, 5.87], [10.67, 12.04, 9.34], [12.17, 1.03, 8.18], [7.83, 4.29, 1.08], [9.88, 2.29, 2.69], [0.75, 4.98, 4.13], [4.36, 9.92, 4.84], [0.92, 0.62, 5.6], [11.01, 5.65, 2.48], [11.54, 13.6, 0.39], [4.11, 6.57, 3.44], [0.47, 11.76, 8.34], [6.63, 12.03, 8.31], [13.72, 12.53, 3.01], [2.93, 0.94, 2.7], [2.01, 1.15, 9.11], [9.08, 11.52, 13.33], [9.21, 6.55, 8.22], [3.12, 4.15, 1.56], [7.65, 4.5, 4.96], [3.37, 12.68, 13.77], [3.98, 3.35, 5.28], [0.23, 6.24, 0.66], [10.89, 8.27, 12.49], [9.03, 9.81, 6.74], [11.21, 3.98, 9.32]]}}, "density": {"method": "The volume that VASP's r²SCAN+rVV10 gave after the learned potential's quench.", "known_error": "It was about 4% under the measured density in 32 chalcogenide glasses and films.", "g_per_cm3": 3.07}, "thermal_conductivity": {"method": "Calculated by the harmonic theory of Allen and Feldman, in r²SCAN+rVV10 without spin, by our plane-wave PAW DFT code. That relaxed the cell's atoms again at its volume, to 0.003 eV/Å, and found its force constants by perturbation theory, at 300 eV and Γ. They were interpolated to 4×4×4 wavevectors, with the long-ranged forces of the Born charges. A mode's diffusivity sums its couplings to the others by the heat flux, and we gave that sum's delta function a Gaussian's standard deviation of 0.58 meV, which is four spacings of the lower half of the modes. The modes have Bose–Einstein statistics, and the structure is frozen at every temperature. Anharmonicity, the long free paths of sound waves, any electrons' heat and a film's interfaces are left out.", "known_error": "It usually reads low, and it failed its check on changes. For about 35 chalcogenide glasses and films at room temperature, it gave a median of about 0.75 of the measured value, and 0.6 to 1.15 for eight in ten. Most bulk selenides read about 0.7, as did Ge₂Sb₂Te₅, the best-measured film, while one laboratory's films and two Te-rich glasses mostly read high. It followed the changes among bulk Ge–Ga–Se glasses, but among like tellurides it did worse than assuming none. Other temperatures are unchecked, and many such glasses soften or crystallise below 600 K.", "at_300_k_w_per_m_k": 0.213, "along_x_y_and_z_at_300_k_w_per_m_k": [0.197, 0.242, 0.201], "by_temperature_w_per_m_k": {"100 K": 0.171, "150 K": 0.192, "200 K": 0.203, "250 K": 0.21, "300 K": 0.213, "400 K": 0.218, "500 K": 0.22, "600 K": 0.221}}, "dielectric_response": {"method": "Perturbation theory in r²SCAN+rVV10 by our DFT code, on one shifted k-point, with the ions' part from the harmonic modes at Γ. One soft mode can dominate that part in a cell.", "known_error": "These weren't checked against measurements, and defect levels in a quenched cell's gap can inflate them. In 99 chalcogenide cells the electronic constant was a median 6% above that of a method in VASP, and the static one 9%.", "electronic_dielectric_constant": 5.83, "static_dielectric_constant": 14.0, "mean_born_charges_e": {"Ge": 2.28, "S": -1.59}}, "run_times": ["r²SCAN+rVV10 relaxation, perturbation theory with a field and Allen–Feldman sums in our DFT code (100 atoms): 596 s on 16 vCPUs (AMD EPYC)."]}